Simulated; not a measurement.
{"formula": "MgZn2N2", "space_group": "P-3m1", "property": "point defect", "of": {"defect": "Zn on Mg's site"}, "method": {"name": "r²SCAN supercell at one k-point, searched from several starting structures in PBEsol, corrected for its size, and set against HSE06's band edges", "program": "VASP 6.6.1, with our DFT code for the band edges and the permittivity, and pydefect 0.10.1 for the correction"}, "notes": ["Charges from +2 to −2 were calculated, in a supercell of 90 atoms whose images lie 9.9 Å apart. There, at one mean-value k-point, away from Γ, VASP relaxed 15 defect structures with PBEsol, and then, with r²SCAN, the best at each charge that the defect held. A relaxation stops, often at its first step in the second functional, once it is predicted to gain under 4 meV more in the first or 8 meV in the second, and that gain is counted. One that runs out of steps may have up to 50 meV left. The size correction (after Kumagai and Oba) uses a static permittivity of 18 to 59 by axis.", "An electron that might trap itself beside it wasn't sought. Only the nearest neighbours are listed, so longer bonds may be left out."], "caution": "Some of these results are doubtful; see the notes after them.", "values": {"host_band_gap_eV": 1.45, "stable_charges": [0], "transition_levels": [], "formation_energy_with_fermi_level_at_valence_band_top_eV": {"0": 0.74}, "formation_energy_with_fermi_level_in_mid_gap_eV": 0.74, "growth_for_these_energies": {"chemical_potentials_from_elements_at_0_K_eV": {"Zn": 0.0, "Mg": -1.62}, "in_equilibrium_with": ["the phases into which the crystal would decompose, in its place", "elemental Zn", "solid Zn₃N₂ from the Materials Project", "solid Mg₃Zn₃N₄ from our own calculations"]}}, "structure": {"cell": {"a": 3.309, "c": 5.73}, "sites": [["Mg", "1a", 0, 0, 0], ["Zn", "2d", "1/3", "2/3", 0.3476], ["N", "2d", "1/3", "2/3", 0.7665]], "relaxed_in": "r²SCAN", "starting_structure": "a calculated one from the Alexandria database"}, "ground_state": {"method": "r²SCAN", "program": "our DFT code", "energy_above_hull_meV_per_atom": 30, "magnetic_order": "none"}, "notes_on_the_results": {"notes": ["Aligned by the mean electrostatic potential, HSE06's valence-band top lies 0.64 eV below r²SCAN's, and its conduction-band bottom 0.10 eV above r²SCAN's, whose gap is 0.71 eV with the supercell's settings. Unless it is said below, a deep level stays put while those edges move, so its depth changes by that edge's shift.", "The defect is neutral at every Fermi level, with no level in the gap.", "At a charge of 0, it has 6 N at 2.19 to 2.55 Å and 6 Zn at 2.67 to 2.79 Å, where Mg had 6 N at 2.33 Å and 6 Zn at 2.76 Å.", "By these energies the crystal can't form from N₂ at 1000 K and 1 bar (−1.03 eV for N), so, of the growths that its competing phases allow, the one that needs the least of that gas is taken, whether or not it is the best. These energies put the crystal 30 meV per atom above its competing phases of other formulas, so it is taken as level with them, which narrows the chemical potentials' range or fixes them.", "The remaining notes are on the crystal's structure and ground state.", "At its size, the gap in r²SCAN is typically 20 to 40% too narrow, by our tests, and can be under half the real one."], "on_the_method": {"known_error": "This sort of defect wasn't checked systematically, but donors' levels deeper than 0.1 eV were 0.4 eV from measured ones on average, and anion vacancies' 0.6 eV; formation energies were 0.5 eV off for Schottky and Frenkel pairs, nearly all in halides, and a like calculation of neutral oxygen vacancies was 0.8 eV off."}}, "run_times": {"this_property": ["Our DFT code, r²SCAN single point (5 atoms, 196 k-points): 4 s on 4 vCPUs (AMD EPYC).", "Our DFT code, HSE06 single point (5 atoms, 320 k-points): 12 s on 16 vCPUs (AMD EPYC).", "Our DFT code, r²SCAN single point with band energies (5 atoms, 375 k-points, bands at 4 k-points): 5 s on 4 vCPUs (AMD EPYC).", "Our DFT code, r²SCAN DFPT Γ-point phonons, permittivity and Born charges with their ground state (5 atoms, 847 k-points, further k-points of its own for the field's response): 34 s on 4 vCPUs (Intel Xeon 6975P-C).", "pydefect, finite-size charge corrections, 14 runs: 2 to 4 s each on 4 vCPUs (AMD EPYC), summing to 35 s.", "Its runs, timed or not, include those on the perfect crystal, and any on an element, but not those behind its hull of competing phases."]}}